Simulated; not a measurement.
{"formula": "MgB4", "space_group": "Pnma", "property": "relaxed structure and ground state", "method": {"name": "BLYP", "program": "dft", "in_general": "The crystal is relaxed with density functional theory in a plane-wave PAW code, using BLYP, a GGA functional, with spin. DFT starts from a learned potential's guess (PET-MAD or PET-OMat) where that lies near the starting structure, and from the starting structure too where the guess goes far. A few collinear magnetic orders are tried wherever a moment survives, and the relaxation keeps the starting symmetry unless such an order lowers it. All this is at 0 K, for perfectly ordered crystals, without zero-point energy, spin–orbit coupling, a Hubbard U or long-range dispersion forces."}, "values": {"volume_Å3_per_atom": 9.1, "density_g_per_cm3": 2.47, "formation_energy_eV_per_atom": -0.183, "band_gap_eV": 0.36, "least_direct_gap_eV": 0.61, "magnetic_order": "none"}, "structure": {"cell": {"a": 5.595, "b": 4.411, "c": 7.37}, "sites": [["Mg", "4c", 0.0326, 0.25, 0.1374], ["B", "4c", 0.0493, 0.25, 0.6495], ["B", "4c", 0.2218, 0.25, 0.8496], ["B", "8d", 0.1308, 0.0585, 0.4365]], "relaxed_in": "BLYP", "starting_structure": "a measured one from the Crystallography Open Database", "before_relaxation": {"space_group": "Pnma", "cell": {"a": 5.464, "b": 4.428, "c": 7.472}, "sites": [["Mg", "4c", 0.051, 0.25, 0.136], ["B", "4c", 0.059, 0.25, 0.646], ["B", "4c", 0.225, 0.25, 0.843], ["B", "8d", 0.13, 0.058, 0.434]]}}, "measured": ["Measured at an unlisted temperature: a = 5.464 Å, b = 4.428 Å and c = 7.472 Å (Comptes Rendus Hebdomadaires des Seances de l'Academie des Sciences, Serie C, Sciences Chimiques 275, 41, 1972; COD 1511477). The relaxed volume is 0.6% larger. In the measured cell, the relaxed fractional coordinates put every atom within 0.11 Å of its measured place."], "notes_on_the_results": {"notes": ["Relaxed MgB₄: space group Pnma, 20 atoms in the primitive cell, 9.10 Å³ per atom, 2.47 g/cm³", "Neighbours: Mg has 11 B at 2.37 to 2.76 Å and 2 Mg at 3.02 Å [2 more B at 3.03 Å]. B1 has 6 B at 1.76 to 1.84 Å and 2 Mg at 2.75 Å. B2 has 4 B (2 at 1.72, 1 at 1.76 and 1 at 1.83 Å) and 3 Mg (1 at 2.37 and 2 at 2.63 Å). B3 has 5 B at 1.69 to 1.84 Å and 3 Mg (1 at 2.42, 1 at 2.46 and 1 at 2.76 Å).", "Formation energy: −0.183 eV per atom, from hcp Mg (space group P6_3/mmc) and α-rhombohedral B (space group R-3m).", "Magnetism: no moments survive from a start with parallel spins.", "Band gap (BLYP): 0.36 eV, indirect, from Γ to a point near k = (0.25, 0, 0.44). The least direct gap is 0.61 eV, at Γ. Here k is in the reciprocal axes of the conventional cell."]}, "run_times": {"this_calculation": ["BLYP single point, 2 runs (20 atoms): 6 s (48 k-points, spin-polarised) and 8 s (224 k-points) on 4 vCPUs (AMD EPYC).", "BLYP relaxation (20 atoms, 96 k-points, 9 steps): 14 s on 4 vCPUs (AMD EPYC).", "BLYP single point with band energies (20 atoms, 120 k-points, bands at 138 k-points): 15 s on 16 vCPUs (Intel Xeon).", "BLYP single point with band energies, 2 runs (20 atoms, 120 k-points): 6 s (bands at 26 k-points) and 6 s (bands at 36 k-points) on 4 vCPUs (AMD EPYC).", "Together these used 6.7 vCPU-minutes."]}}